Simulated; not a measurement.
{"formula": "Rb3LaTm2S6", "space_group": "C2/m", "property": "effective masses", "method": {"name": "r²SCAN+rVV10 without spin–orbit coupling or phonons, as the bare bands' conductivity masses, averaged over each edge's carriers at 300 K", "program": "Our DFT code and BoltzTraP2 26.3.1", "known_error": "We have no test with 4f electrons in the core, and in our tests against HSE06 with spin–orbit coupling, r²SCAN's mean masses were 8% off for the electrons of 12 semiconductors and 13% off for the holes of nine, which were mostly too light."}, "notes": ["A carrier's mass is the harmonic mean over directions.", "The distance to the next band is the least at one k-point, among the states within 0.1 eV of the edge.", "Real 4f levels, which are left out, can lie within the gap, and then take the place of a band edge.", "Coordinates of k are in the reciprocal axes of the conventional cell.", "The remaining notes are on the crystal's structure and ground state.", "Tm is calculated as trivalent, with its 4f electrons held in the core, so their moment and levels are left out. Its PAW file is pslibrary's, regenerated with an added f projector that was set by agreement with VASP.", "Tm's empty 4f level may really lie below the conduction band, and narrow the gap.", "The gap in r²SCAN+rVV10 is usually too narrow, unless a real 4f level lies inside it."], "structure": {"cell": {"a": 7.077, "b": 12.255, "c": 7.964, "beta": 107.26}, "sites": [["Rb", "2a", 0, 0, 0], ["Rb", "4g", 0, 0.3362, 0], ["La", "2d", 0, 0.5, 0.5], ["Tm", "4h", 0, 0.167, 0.5], ["S", "4i", 0.2148, 0, 0.6933], ["S", "8j", 0.2399, 0.3251, 0.6944]], "relaxed_in": "r²SCAN+rVV10", "starting_structure": "a calculated one from the Alexandria database"}, "values": {"electron_mass_mₑ": 0.59, "electron_masses_by_direction_mₑ": {"along b": 0.54, "at 4° from the normal to the bc plane": 0.57, "at 4° from c": 0.68}, "electron_density_of_states_mass_mₑ": 1.3, "effective_density_of_conduction_states_at_300_K_per_cm3": 3.8e+19, "conduction_bottom_at": "zone-boundary point k = (0, 1, 0)", "distance_to_the_next_conduction_band_eV": 0.42, "hole_mass_mₑ": 1.1, "hole_masses_by_direction_mₑ": {"along a": 0.77, "along b": 0.78, "normal to the ab plane": 4.7}, "hole_density_of_states_mass_mₑ": 1.9, "effective_density_of_valence_states_at_300_K_per_cm3": 6.8e+19, "valence_top_at": "Γ", "distance_to_the_next_valence_band_eV": 0.0}, "ground_state": {"method": "r²SCAN+rVV10", "program": "our DFT code", "energy_above_hull_meV_per_atom": 11, "magnetic_order_without_4f_moments": "none"}, "notes_on_the_results": {"notes": ["Two bands meet at the valence top, to within 5 meV."]}, "run_times": {"this_property": ["Our DFT code, r²SCAN+rVV10 single point with band energies, 6 runs (12 atoms, 30 k-points): from 13 s (bands at 55 k-points) to 53 s (bands at 301 k-points) on 16 vCPUs (Intel Xeon), summing to 2.8 min.", "BoltzTraP2, band interpolation and Boltzmann transport (12 atoms, 8 bands, 683 irreducible k-points): 30 s on 4 vCPUs (AMD EPYC).", "Together these used 47 vCPU-minutes."]}}